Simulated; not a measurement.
{"series": "Responses to fields and strains: Fluorite oxides with 2 Sn on cation sites, in a cell of 32 formula units, as a (111) film at 0% strain", "what_changes": "the host", "about": "These values are gathered from the members' own records, and the series may have further members that aren't given here. A pair of members is compared in the methods that have both. The methods disagree on it if two put it in opposite orders, each by more than any stated margin, and it's otherwise too close to tell if one is within that margin. Signs are counted likewise. A percentage is null where the mean size is within the margin. Agreement between methods doesn't show that they're right.", "quantities": [{"quantity": "the polar phase's static permittivity normal to the film", "methods_and_checks": ["DFT, for one domain at 0 K, from structures that the learned potential PET-MAD proposed. Each functional has its own relaxations. Against measurements, the static permittivity of stress-free cells in r²SCAN+rVV10 had errors of −31 to +145% (8 values) in HfO2 and its alloys and −11 to +27% (6 values) in ZrO2 and its alloys."], "members": [{"member": "Hf0.5Zr0.5O2", "r²SCAN+rVV10": 22.4, "r²SCAN": 23.1, "PBEsol": 23.7, "LDA": 22.3}, {"member": "HfO2", "r²SCAN+rVV10": 20.6, "r²SCAN": 21.3, "PBEsol": 21.9, "LDA": 20.8}, {"member": "ZrO2", "r²SCAN+rVV10": 24.4, "r²SCAN": 25.2, "PBEsol": 25.7, "LDA": 24.0}], "agreement": {"margin": 0.2, "all methods": {"on_each_member's_sign": {"agree": 3, "disagree": 0}, "on_each_pair's_order": {"agree": 3, "disagree": 0}}, "r²SCAN against r²SCAN+rVV10": {"on_each_member's_sign": {"agree": 3, "disagree": 0}, "on_each_pair's_order": {"agree": 3, "disagree": 0}, "mean_difference": 0.733, "mean_absolute_difference_as_percent_of_the_mean_size": 3.3, "mean_absolute_difference_in_changes_between_members_as_percent_of_their_mean_size": 2.6}, "PBEsol against r²SCAN+rVV10": {"on_each_member's_sign": {"agree": 3, "disagree": 0}, "on_each_pair's_order": {"agree": 3, "disagree": 0}, "mean_difference": 1.3, "mean_absolute_difference_as_percent_of_the_mean_size": 5.8, "mean_absolute_difference_in_changes_between_members_as_percent_of_their_mean_size": 0.0}, "LDA against r²SCAN+rVV10": {"on_each_member's_sign": {"agree": 3, "disagree": 0}, "on_each_pair's_order": {"agree": 3, "disagree": 0}, "mean_difference": -0.1, "mean_absolute_difference_as_percent_of_the_mean_size": 1.0, "mean_absolute_difference_in_changes_between_members_as_percent_of_their_mean_size": 15.8}}}, {"quantity": "the polar phase's e33, in C/m²", "methods_and_checks": ["DFT, for one domain at 0 K, from structures that the learned potential PET-MAD proposed. Each functional has its own relaxations. Signs are for an axis along the polarisation, as counted from the fluorite structure. This quantity wasn't checked against measurements in HfO2 or ZrO2."], "members": [{"member": "Hf0.5Zr0.5O2", "r²SCAN+rVV10": -1.82, "r²SCAN": -1.84, "PBEsol": -1.71, "LDA": -1.79}, {"member": "HfO2", "r²SCAN+rVV10": -1.63, "r²SCAN": -1.65, "PBEsol": -1.56, "LDA": -1.62}, {"member": "ZrO2", "r²SCAN+rVV10": -2.09, "r²SCAN": -2.06, "PBEsol": -1.92, "LDA": -2.01}], "agreement": {"margin": 0.015, "all methods": {"on_each_member's_sign": {"agree": 3, "disagree": 0}, "on_each_pair's_order": {"agree": 3, "disagree": 0}}, "r²SCAN against r²SCAN+rVV10": {"on_each_member's_sign": {"agree": 3, "disagree": 0}, "on_each_pair's_order": {"agree": 3, "disagree": 0}, "mean_difference": -0.00333, "mean_absolute_difference_as_percent_of_the_mean_size": 1.3, "mean_absolute_difference_in_changes_between_members_as_percent_of_their_mean_size": 10.9}, "PBEsol against r²SCAN+rVV10": {"on_each_member's_sign": {"agree": 3, "disagree": 0}, "on_each_pair's_order": {"agree": 3, "disagree": 0}, "mean_difference": 0.117, "mean_absolute_difference_as_percent_of_the_mean_size": 6.3, "mean_absolute_difference_in_changes_between_members_as_percent_of_their_mean_size": 21.7}, "LDA against r²SCAN+rVV10": {"on_each_member's_sign": {"agree": 3, "disagree": 0}, "on_each_pair's_order": {"agree": 3, "disagree": 0}, "mean_difference": 0.04, "mean_absolute_difference_as_percent_of_the_mean_size": 2.2, "mean_absolute_difference_in_changes_between_members_as_percent_of_their_mean_size": 15.2}}}, {"quantity": "the polar phase's d33 with its plane clamped, in pm/V", "methods_and_checks": ["DFT, for one domain at 0 K, from structures that the learned potential PET-MAD proposed. Each functional has its own relaxations. Signs are for an axis along the polarisation, as counted from the fluorite structure. This quantity wasn't checked against measurements in HfO2 or ZrO2."], "members": [{"member": "Hf0.5Zr0.5O2", "r²SCAN+rVV10": -2.54, "r²SCAN": -3.09, "PBEsol": -2.39, "LDA": -1.93}, {"member": "HfO2", "r²SCAN+rVV10": -2.04, "r²SCAN": -2.5, "PBEsol": -2.0, "LDA": -1.58}, {"member": "ZrO2", "r²SCAN+rVV10": -2.83, "r²SCAN": -3.4, "PBEsol": -2.59, "LDA": -2.06}], "agreement": {"margin": 0.05, "all methods": {"on_each_member's_sign": {"agree": 3, "disagree": 0}, "on_each_pair's_order": {"agree": 3, "disagree": 0}}, "r²SCAN against r²SCAN+rVV10": {"on_each_member's_sign": {"agree": 3, "disagree": 0}, "on_each_pair's_order": {"agree": 3, "disagree": 0}, "mean_difference": -0.527, "mean_absolute_difference_as_percent_of_the_mean_size": 21.3, "mean_absolute_difference_in_changes_between_members_as_percent_of_their_mean_size": 13.9}, "PBEsol against r²SCAN+rVV10": {"on_each_member's_sign": {"agree": 3, "disagree": 0}, "on_each_pair's_order": {"agree": 3, "disagree": 0}, "mean_difference": 0.143, "mean_absolute_difference_as_percent_of_the_mean_size": 5.8, "mean_absolute_difference_in_changes_between_members_as_percent_of_their_mean_size": 25.3}, "LDA against r²SCAN+rVV10": {"on_each_member's_sign": {"agree": 3, "disagree": 0}, "on_each_pair's_order": {"agree": 3, "disagree": 0}, "mean_difference": 0.613, "mean_absolute_difference_as_percent_of_the_mean_size": 24.8, "mean_absolute_difference_in_changes_between_members_as_percent_of_their_mean_size": 39.2}}}, {"quantity": "the tetragonal phase's static permittivity normal to the film, with its fourfold axis at about 55° to the film's normal", "methods_and_checks": ["DFT, for one domain at 0 K, from structures that the learned potential PET-MAD proposed. Each functional has its own relaxations. Against measurements, the static permittivity of stress-free cells in r²SCAN+rVV10 had errors of −31 to +145% (8 values) in HfO2 and its alloys and −11 to +27% (6 values) in ZrO2 and its alloys."], "members": [{"member": "Hf0.5Zr0.5O2", "r²SCAN+rVV10": 78.6, "r²SCAN": 61.5, "PBEsol": 79.9, "LDA": 60.1}, {"member": "HfO2", "note": "In r²SCAN+rVV10, r²SCAN and PBEsol the tetragonal cell has distorted with the cell's own period, and only 63 to 77% of the Hf and Zr that could have eight bonds keep them. That can halve its permittivity.", "r²SCAN+rVV10": 60.2, "r²SCAN": 49.8, "PBEsol": 73.9, "LDA": 65.0}, {"member": "ZrO2", "r²SCAN+rVV10": 55.6, "r²SCAN": 66.5, "PBEsol": 59.9, "LDA": 56.2}], "agreement": {"margin": 0.6, "all methods": {"on_each_member's_sign": {"agree": 3, "disagree": 0}, "on_each_pair's_order": {"agree": 0, "disagree": 3}}, "r²SCAN against r²SCAN+rVV10": {"on_each_member's_sign": {"agree": 3, "disagree": 0}, "on_each_pair's_order": {"agree": 1, "disagree": 2}, "mean_difference": -5.53, "mean_absolute_difference_as_percent_of_the_mean_size": 19.8, "mean_absolute_difference_in_changes_between_members_as_percent_of_their_mean_size": 121.7}, "PBEsol against r²SCAN+rVV10": {"on_each_member's_sign": {"agree": 3, "disagree": 0}, "on_each_pair's_order": {"agree": 3, "disagree": 0}, "mean_difference": 6.43, "mean_absolute_difference_as_percent_of_the_mean_size": 9.9, "mean_absolute_difference_in_changes_between_members_as_percent_of_their_mean_size": 53.9}, "LDA against r²SCAN+rVV10": {"on_each_member's_sign": {"agree": 3, "disagree": 0}, "on_each_pair's_order": {"agree": 2, "disagree": 1}, "mean_difference": -4.37, "mean_absolute_difference_as_percent_of_the_mean_size": 12.3, "mean_absolute_difference_in_changes_between_members_as_percent_of_their_mean_size": 101.3}}}, {"quantity": "the monoclinic phase's static permittivity normal to the film, with its long axis (when stress-free) at about 55° to the film's normal, its twofold axis at about 55° to the film's normal and the normal within its acute angle", "methods_and_checks": ["DFT, for one domain at 0 K, from structures that the learned potential PET-MAD proposed. Each functional has its own relaxations. Against measurements, the static permittivity of stress-free cells in r²SCAN+rVV10 had errors of −31 to +145% (8 values) in HfO2 and its alloys and −11 to +27% (6 values) in ZrO2 and its alloys."], "members": [{"member": "Hf0.5Zr0.5O2", "note": "In every method the monoclinic cell lies 25 to 32% of the way from the pure phase to the polar phase or the tetragonal phase, so its permittivity can be far from an undistorted one's.", "r²SCAN+rVV10": 21.1, "r²SCAN": 21.4, "PBEsol": 21.8, "LDA": 20.8}, {"member": "HfO2", "note": "In r²SCAN+rVV10 and LDA the monoclinic cell lies 25 to 27% of the way from the pure phase to the polar phase or the tetragonal phase, so its permittivity can be far from an undistorted one's.", "r²SCAN+rVV10": 19.9, "r²SCAN": 20.3, "PBEsol": 20.7, "LDA": 19.7}, {"member": "ZrO2", "note": "In every method the monoclinic cell lies 32 to 37% of the way from the pure phase to the tetragonal phase, so its permittivity can be far from an undistorted one's.", "r²SCAN+rVV10": 22.4, "r²SCAN": 22.4, "PBEsol": 22.9, "LDA": 22.4}], "agreement": {"margin": 0.2, "all methods": {"on_each_member's_sign": {"agree": 3, "disagree": 0}, "on_each_pair's_order": {"agree": 3, "disagree": 0}}, "r²SCAN against r²SCAN+rVV10": {"on_each_member's_sign": {"agree": 3, "disagree": 0}, "on_each_pair's_order": {"agree": 3, "disagree": 0}, "mean_difference": 0.233, "mean_absolute_difference_as_percent_of_the_mean_size": 1.1, "mean_absolute_difference_in_changes_between_members_as_percent_of_their_mean_size": 16.0}, "PBEsol against r²SCAN+rVV10": {"on_each_member's_sign": {"agree": 3, "disagree": 0}, "on_each_pair's_order": {"agree": 3, "disagree": 0}, "mean_difference": 0.667, "mean_absolute_difference_as_percent_of_the_mean_size": 3.2, "mean_absolute_difference_in_changes_between_members_as_percent_of_their_mean_size": 12.0}, "LDA against r²SCAN+rVV10": {"on_each_member's_sign": {"agree": 3, "disagree": 0}, "on_each_pair's_order": {"agree": 3, "disagree": 0}, "mean_difference": -0.167, "mean_absolute_difference_as_percent_of_the_mean_size": 0.8, "mean_absolute_difference_in_changes_between_members_as_percent_of_their_mean_size": 12.0}}}]}